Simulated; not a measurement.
{"formula": "TiNb2P", "space_group": "Cmcm", "property": "plasma frequency and Fermi velocity", "method": {"name": "r²SCAN", "program": "The DFT code and BoltzTraP2 26.3.1", "known_error": "In our tests on 28 metals, its plasma frequencies missed the measured ones by 13% in the median and were mostly too high, most of all in the magnets Fe and FeSn, at 1.7 and 2.6 times the measured."}, "notes": ["BoltzTraP2 interpolated the bands from 276 irreducible k-points. The sums over the Fermi surface are at 300 K, without spin–orbit coupling. The plasma frequency is Drude's, unscreened. All electrons are taken to have one mean free path λ, which isn't calculated. Correlations that make electrons heavier are left out."], "values": {"plasma_frequency_eV": 3.57, "rms_fermi_velocity_1e5_m_per_s": 3.98, "resistivity_times_mean_free_path_1e-16_ohm_m2": 16.5, "lowest_plasma_frequency_eV": 3.5, "highest_plasma_frequency_eV": 3.71, "resistivity_times_mean_free_path_along_best_axis_1e-16_ohm_m2": 15.9, "resistivity_times_mean_free_path_along_worst_axis_1e-16_ohm_m2": 16.9}, "structure": {"cell": {"a": 3.426, "b": 9.601, "c": 7.976}, "sites": [["Ti", "4c", 0, 0.0439, 0.25], ["Nb", "8f", 0, 0.3559, 0.0541], ["P", "4c", 0, 0.7513, 0.25]], "relaxed_in": "r²SCAN", "starting_structure": "a calculated one from the Alexandria database"}, "ground_state": {"method": "r²SCAN", "program": "dft", "energy_above_hull_meV_per_atom": 56, "magnetic_order": "none"}, "notes_on_the_results": {"notes": ["The plasma frequency is 3.71 eV along c, 3.51 along b and 3.50 along a, with a root mean square of 3.57. On their own k-mesh, these sums have 0.51 states per eV and atom at the Fermi level.", "The resistivity times λ is 15.9 × 10⁻¹⁶ Ω m² along b, 16.7 along c and 16.9 along a, with a harmonic mean of 16.5."]}, "run_times": {"this_property": ["r²SCAN single point with band energies (8 atoms, 400 k-points, bands at 114 k-points): 19 s on 4 vCPUs (AMD EPYC).", "r²SCAN single point with band energies, 2 runs (8 atoms, 400 k-points): 8 s (bands at 276 k-points) and 13 s (bands at 320 k-points) on 16 vCPUs (AMD EPYC).", "BoltzTraP2, band interpolation and Boltzmann transport, 2 runs (8 atoms, 6 bands): 4 s (114 irreducible k-points) and 5 s (276 irreducible k-points) on 4 vCPUs (AMD EPYC).", "Together these used 7.5 vCPU-minutes."]}}